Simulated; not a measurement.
{"formula": "CdZnSe2", "space_group": "R3m", "property": "electronic permittivity and Born charges", "method": {"name": "HSE06 perturbation theory, with the ions held, on the structure from r²SCAN+rVV10", "program": "dft", "known_error": "In our tests of HSE06 on 19 crystals without moments, the electronic permittivity was typically 2% from the measured one, and at worst 35% too low."}, "notes": ["Those differ slightly, which adds to the error of any difference between the runs, and can by itself fail a check.", "The indices and the reflectance, at normal incidence, hold well below the gap and above the vibrations, and the polarisability is by Clausius and Mossotti's relation. A single permittivity is a mean over directions, and the single index and the reflectance follow from the mean electronic permittivity. The principal indices are listed lowest first, and the birefringence is their spread.", "Tensors have x along a and y in the plane of a and b, and a Born tensor is that of the atom at its site's listed position, with a row for each direction of the field. An element's sites are numbered in the structure's order.", "The structure's stability wasn't tested in HSE06.", "The remaining notes are on the crystal's structure and ground state.", "The gap in r²SCAN+rVV10 is typically 20 to 30% too narrow, by our tests."], "caution": "Some of these results are doubtful; see the notes after them.", "values": {"electronic_permittivity": 6.13, "refractive_index": 2.48, "principal_refractive_indices": [2.468, 2.468, 2.489], "birefringence": 0.021, "reflectance_below_the_gap": 0.18, "electronic_polarisability_Å3_per_formula_unit": 15.2, "electronic_permittivity_tensor": [[6.09, 0, 0], [0, 6.09, 0], [0, 0, 6.2]], "born_charges_e": [{"site": "Cd", "mean": 2.15, "tensor": [[2.1, 0, 0], [0, 2.1, 0], [0, 0, 2.26]]}, {"site": "Zn", "mean": 2.13, "tensor": [[2.16, 0, 0], [0, 2.16, 0], [0, 0, 2.07]]}, {"site": "Se1", "mean": -2.15, "tensor": [[-2.23, 0, 0], [0, -2.23, 0], [0, 0, -1.99]]}, {"site": "Se2", "mean": -2.14, "tensor": [[-2.04, 0, 0], [0, -2.04, 0], [0, 0, -2.34]]}]}, "structure": {"cell": {"a": 4.135, "c": 20.51}, "sites": [["Cd", "3a", 0, 0, 0], ["Zn", "3a", 0, 0, 0.4974], ["Se", "3a", 0, 0, 0.1282], ["Se", "3a", 0, 0, 0.6161]], "relaxed_in": "r²SCAN+rVV10", "starting_structure": "a calculated one from the Materials Project"}, "ground_state": {"method": "r²SCAN+rVV10", "program": "dft", "energy_above_hull_meV_per_atom": 27, "magnetic_order": "none"}, "notes_on_the_results": {"notes": ["The field's k-mesh was a little too coarse. So HSE06's response is corrected by two thirds of the change that r²SCAN shows from that mesh to a converged one, since HSE06's electronic permittivity changed by about that share in our tests. Uncorrected, the mean electronic permittivity is 5.97.", "Where the gap without exact exchange is narrow or closed, as it is here, HSE06's electronic permittivity can be far off.", "The remaining notes are on the crystal's structure and ground state.", "Another structure of this formula, one built by analogy in space group I-42d, lies 23 meV per atom below the crystal."]}, "run_times": {"this_property": ["HSE06 single point (4 atoms, 108 k-points): 16 s on 16 vCPUs (AMD EPYC).", "HSE06 DFPT permittivity and Born charges with their ground state (4 atoms, 108 k-points): 3.4 min on 16 vCPUs (AMD EPYC).", "r²SCAN DFPT permittivity and Born charges with their ground state (4 atoms, 108 k-points): 46 s on 4 vCPUs (AMD EPYC).", "r²SCAN DFPT permittivity and Born charges with their ground state (4 atoms, 256 k-points, 864-point k-mesh for the density and further k-points of its own for the field's response): 67 s on 4 vCPUs (AMD EPYC).", "Together these used 66 vCPU-minutes."]}}